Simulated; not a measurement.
{"formula": "YCu8Al4", "space_group": "I4/mmm", "property": "optical response and colour of a metal", "method": {"name": "r²SCAN", "program": "dft", "known_error": "In our tests on 21 metals, its reflectance near 633 nm missed the measured one by 4 percentage points in the median, but by 19 to 28 in copper, TiN and AuAl₂, and in an earlier test by 38 in VN."}, "notes": ["The spectrum is that of independent particles, without local fields or spin–orbit coupling. The free electrons' damping isn't calculated, but taken as 0.1 eV. The transitions between bands are smeared by 0.1 eV, and their lifetimes, which would smooth peaks and dips, are left out.", "A reflectance is a flat surface's at normal incidence, and the colour is that of its mirror reflection in daylight. They and ε are means over polarisations. The film is free-standing and has that mean ε, and the sunlight is AM1.5G. The sphere is far smaller than the wavelength, and a value for a range is a mean over photon energy. The dip is the lowest clear local minimum from 390 to 750 nm, and its place is only rough.", "r²SCAN puts the filled d bands of Cu too high, so any transitions from them begin too low, in a true metal by some tenths of an eV.", "The lowest plasmon is taken as the first energy at which ε₁ rises through zero with an ε₂ under 2, or under 5 if that zero is sharp. The strongest peak of energy loss can lie far higher. Over 8 eV ε₁ often grazes zero, so the plasmon can be many eV wide, and another zero could have counted. Its energy hasn't been tested against measurement."], "values": {"unscreened_plasma_energy_of_free_electrons_eV": 4.81, "least_unscreened_plasma_energy_over_polarisations_eV": 4.68, "polarisation_of_plasmon_and_onset": "none, as they are those of the mean ε", "lowest_plasmon_eV": 14.92, "interband_onset_eV": null, "reflectance_percent": {"450 nm": 49, "550 nm": 57, "633 nm": 66, "650 nm": 68}, "permittivity_at_633_nm": {"ε1": -9.9, "ε2": 14}, "dip_in_reflectance": {"wavelength_nm": 450, "reflectance_percent": 49}, "interband_ε2": {"0.5 eV": 105, "0.75 eV": 55, "1 eV": 50, "1.25 eV": 34, "1.5 eV": 25, "2 eV": 13, "3 eV": 13, "5 eV": 7.1}, "plasmonic_quality_−ε1/ε2_at_633_nm": 0.72, "colour_CIELAB": {"L*": 81, "a*": 4, "b*": 8, "C*": 9}, "sunlight_absorbed_by_an_opaque_piece_percent": 32, "daylight_through_a_10_nm_film_percent": 31, "width_of_hyperbolic_range_eV": 0.0, "absorption_of_a_small_sphere_in_water_um2_per_um3": {"400 to 700 nm": 19, "700 to 1350 nm": 3.7}, "mean_interband_ε2_from_800_to_2500_nm": 49}, "structure": {"cell": {"a": 8.467, "c": 5.048}, "sites": [["Y", "2a", 0, 0, 0], ["Cu", "8i", 0.3526, 0, 0], ["Cu", "8j", 0.2808, 0.5, 0], ["Al", "8f", 0.25, 0.25, 0.25]], "relaxed_in": "r²SCAN", "starting_structure": "a calculated one from the Alexandria database"}, "ground_state": {"method": "r²SCAN", "program": "dft", "energy_above_hull_meV_per_atom": 72, "magnetic_order": "none"}, "notes_on_the_results": {"notes": ["The free electrons' plasma energy is 4.81 eV (4.7 across c and 5.1 along c). With the transitions between bands, the lowest plasmon lies at 14.92 eV, where the mean ε₁ rises through zero and ε₂, with the free electrons' part, is 0.83.", "The mean ε₂ of the transitions between bands is already over 1 at 0.3 eV, the lowest energy that is looked at, so no onset is given. A clear window, in which it stays under 1 just above the plasmon, is looked for only where the plasmon lies under 5 eV.", "At 633 nm, depending on the polarisation, it reflects 67% across c and 63% along c, a contrast of 3 points by the unrounded values.", "The absorption of a small sphere of it in water has no strong, clear peak between 0.5 and 5 eV, but rises to 75 μm² per μm³ by 5 eV. The sphere's plasmon needs ε₁ near −3.5 and a small ε₂.", "From 2.77 eV to 2.90 eV, ε₁ is negative for one polarisation and positive for another. But to count as hyperbolic it has to be larger in size than ε₂ in both, and no such range is 0.05 eV wide. Within that stretch it comes nearest at 2.84 eV, where ε is 0.28 + 12i across c and −7.2 + 16i along c."]}, "run_times": {"this_property": ["r²SCAN single point with independent-particle optics (13 atoms, 320 k-points, 80-point k-mesh for the optics, 152 bands, k·p interpolation between the k-points): 98 s on 4 vCPUs (Intel Xeon)."]}}